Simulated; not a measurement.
{"formula": "KRuCl4", "space_group": "P-1", "property": "band gap", "method": {"name": "HSE06, without phonons or spin–orbit coupling", "program": "dft", "known_error": "In our one test on a magnet of a 4d or 5d metal HSE06's gap was about 2 eV wider than the measured one, and in 44 magnetic insulators of 3d metals it missed by 0.7 eV on average."}, "notes": ["Whether the gap is direct is judged in the zone of the magnetic cell, which is twice as large as the crystal's primitive cell and folds its bands.", "An atomic sphere holds only a third to three quarters of a 4d or 5d ion's spin.", "The remaining notes are on the crystal's structure and ground state.", "r²SCAN+rVV10 can choose the wrong magnetic order, or give one to a crystal that really has none."], "caution": "The crystal's structure or ground state is in some doubt; see the notes after the results.", "structure": {"cell": {"a": 6.073, "b": 6.848, "c": 7.935, "alpha": 101.02, "beta": 102.82, "gamma": 108.79}, "sites": [["K", "2i", 0.234, 0.1352, 0.3628], ["Ru", "2i", 0.3181, 0.5983, 0.1076], ["Cl", "2i", 0.0145, 0.7422, 0.017], ["Cl", "2i", 0.2354, 0.6061, 0.3831], ["Cl", "2i", 0.3725, 0.0603, 0.7605], ["Cl", "2i", 0.399, 0.5679, 0.8274]], "relaxed_in": "r²SCAN+rVV10", "starting_structure": "a calculated one from the Alexandria database"}, "values": {"band_gap_eV": 1.95, "gap_type": "indirect", "least_direct_gap_eV": 1.99, "sizes_of_the_largest_moments_within_atomic_spheres_μB": {"Ru": 0.74}}, "ground_state": {"method": "r²SCAN+rVV10", "program": "dft", "energy_above_hull_meV_per_atom": 19, "band_gap_eV": 0.54, "magnetic_order": "antiferromagnetic"}, "notes_on_the_results": {"notes": ["The remaining notes are on the crystal's structure and ground state.", "The crystal's relaxation began in space group C2/c with 12 atoms in the primitive cell, and didn't keep that symmetry.", "The ground state leaves out spin–orbit coupling, which is strong on Ru, and can change or remove the moments, and with them the order and any gap."]}, "run_times": {"this_property": ["HSE06 single point with band energies (24 atoms, 18 k-points, bands at 7 k-points, spin-polarised): 3.1 min on 32 vCPUs (Intel Xeon).", "PBEsol+U single point (24 atoms, 6 k-points, spin-polarised): 19 s on 4 vCPUs (Intel Xeon).", "PBEsol+U single point (24 atoms, 6 k-points, spin-polarised): 5 s on 16 vCPUs (Intel Xeon).", "PBEsol+U search for the lowest filling of the orbitals (24 atoms, 6 k-points, spin-polarised, light settings): 3.0 min on 4 vCPUs (Intel Xeon).", "HSE06 single point with band energies (24 atoms, 18 k-points, bands at 7 k-points, spin-polarised): 12 min on 32 vCPUs (Intel Xeon).", "Together these used 8.4 vCPU-hours."]}}